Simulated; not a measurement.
{"formula": "RbAu(IO3)4", "space_group": "C2", "property": "infrared spectrum", "method": {"name": "r²SCAN, from the harmonic vibrations at Γ and the Born charges", "program": "dft", "known_error": "In our tests of r²SCAN on 200 measured infrared and Raman lines of 41 crystals, half of the frequencies were within 1.6% and nine in ten within 7%, soft ones worst, but no intensity was compared with a measurement."}, "notes": ["By symmetry, the optical modes are 25A + 26B, seen in both Raman and infrared spectra.", "Only a few kinds of bond are examined in naming a mode's motion, so it may also stretch others.", "The lines are at their harmonic, transverse frequencies. Stability away from Γ wasn't calculated. Intensities are areas, averaged over directions and for a mole of the formula as it's written. A relative one has the largest as 100. Brackets give the direction of the field that is absorbed. Only the main shares of the kinetic energy are given.", "The values leave out spin–orbit coupling.", "The remaining notes are on the crystal's structure and ground state.", "In our tests on compounds of Rh, Ir, Pd, Pt or Au with oxygen or a halogen, the gap in r²SCAN was typically 30 to 50% narrower than HSE06's, which may itself be too wide."], "caution": "Some of these results are doubtful; see the notes after them.", "structure": {"cell": {"a": 13.637, "b": 5.549, "c": 8.395, "beta": 108.8}, "sites": [["Rb", "2a", 0, 0.0008, 0], ["Au", "2b", 0, 0.1697, 0.5], ["I", "4c", 0.1544, 0.4753, 0.3453], ["I", "4c", 0.1782, 0.4261, 0.833], ["O", "4c", 0.0297, 0.5481, 0.1996], ["O", "4c", 0.1007, 0.1513, 0.7307], ["O", "4c", 0.1185, 0.1665, 0.409], ["O", "4c", 0.15, 0.6371, 0.5292], ["O", "4c", 0.199, 0.3009, 0.04], ["O", "4c", 0.2025, 0.8355, 0.1973]], "relaxed_in": "r²SCAN", "starting_structure": "a measured one from the Crystallography Open Database"}, "values": {"infrared_active_lines": 51, "strongest_line_cm-1": 641, "its_intensity_km_per_mol": 1970, "total_intensity_km_per_mol": 9619, "highest_polar_longitudinal_frequency_cm-1": 830, "lines": [{"frequency_cm-1": 60, "symmetry": "A (∥ b)", "relative_intensity": 0, "raman_active": true, "kinetic_energy": "I 58%, O 25%, Rb 15%"}, {"frequency_cm-1": 60, "symmetry": "B (⊥ b)", "relative_intensity": 2, "raman_active": true, "kinetic_energy": "I 53%, O 40%"}, {"frequency_cm-1": 65, "symmetry": "B (⊥ b)", "relative_intensity": 0, "raman_active": true, "kinetic_energy": "Rb 52%, I 25%"}, {"frequency_cm-1": 74, "symmetry": "B (⊥ b)", "relative_intensity": 2, "raman_active": true, "kinetic_energy": "Rb 36%, O 30%, I 26%"}, {"frequency_cm-1": 80, "symmetry": "A (∥ b)", "relative_intensity": 1, "raman_active": true, "kinetic_energy": "Rb 46%, I 34%"}, {"frequency_cm-1": 83, "symmetry": "A (∥ b)", "relative_intensity": 0, "raman_active": true, "kinetic_energy": "I 48%, O 30%, Rb 22%"}, {"frequency_cm-1": 88, "symmetry": "A (∥ b)", "relative_intensity": 0, "raman_active": true, "kinetic_energy": "O 61%, I 25%"}, {"frequency_cm-1": 91, "symmetry": "B (⊥ b)", "relative_intensity": 1, "raman_active": true, "kinetic_energy": "I 35%, Rb 28%, O 27%"}, {"frequency_cm-1": 100, "symmetry": "B (⊥ b)", "relative_intensity": 4, "raman_active": true, "kinetic_energy": "Rb 53%, I 27%, O 20%"}, {"frequency_cm-1": 103, "symmetry": "A (∥ b)", "relative_intensity": 0, "raman_active": true, "kinetic_energy": "I 69%, O 29%"}, {"frequency_cm-1": 112, "symmetry": "B (⊥ b)", "relative_intensity": 1, "raman_active": true, "kinetic_energy": "I 68%, O 27%"}, {"frequency_cm-1": 114, "symmetry": "A (∥ b)", "relative_intensity": 0, "raman_active": true, "kinetic_energy": "I 47%, O 31%, Au 22%"}, {"frequency_cm-1": 120, "symmetry": "B (⊥ b)", "relative_intensity": 0, "raman_active": true, "kinetic_energy": "O 39%, I 31%, Au 29%"}, {"frequency_cm-1": 126, "symmetry": "A (∥ b)", "relative_intensity": 1, "raman_active": true, "kinetic_energy": "I 58%, O 35%"}, {"frequency_cm-1": 127, "symmetry": "B (⊥ b)", "relative_intensity": 0, "raman_active": true, "kinetic_energy": "O 46%, I 45%"}, {"frequency_cm-1": 147, "symmetry": "B (⊥ b)", "relative_intensity": 0, "raman_active": true, "kinetic_energy": "Au 40%, O 30%, I 29%"}, {"frequency_cm-1": 162, "symmetry": "A (∥ b)", "relative_intensity": 0, "raman_active": true, "kinetic_energy": "I 46%, O 29%, Au 24%"}, {"frequency_cm-1": 169, "symmetry": "A (∥ b)", "relative_intensity": 0, "raman_active": true, "kinetic_energy": "O 92%"}, {"frequency_cm-1": 171, "symmetry": "B (⊥ b)", "relative_intensity": 1, "raman_active": true, "kinetic_energy": "O 84%"}, {"frequency_cm-1": 190, "symmetry": "A (∥ b)", "relative_intensity": 0, "raman_active": true, "kinetic_energy": "O 82%, I 17%"}, {"frequency_cm-1": 208, "symmetry": "B (⊥ b)", "relative_intensity": 0, "raman_active": true, "kinetic_energy": "O 76%"}, {"frequency_cm-1": 211, "symmetry": "A (∥ b)", "relative_intensity": 0, "raman_active": true, "kinetic_energy": "O 89%"}, {"frequency_cm-1": 218, "symmetry": "B (⊥ b)", "relative_intensity": 0, "raman_active": true, "kinetic_energy": "O 91%"}, {"frequency_cm-1": 230, "symmetry": "A (∥ b)", "relative_intensity": 5, "raman_active": true, "kinetic_energy": "O 89%"}, {"frequency_cm-1": 267, "symmetry": "B (⊥ b)", "relative_intensity": 9, "raman_active": true, "kinetic_energy": "O 86%"}, {"frequency_cm-1": 278, "symmetry": "A (∥ b)", "relative_intensity": 8, "raman_active": true, "kinetic_energy": "O 82%, I 18%"}, {"frequency_cm-1": 304, "symmetry": "B (⊥ b)", "relative_intensity": 27, "raman_active": true, "kinetic_energy": "O 79%, I 16%"}, {"frequency_cm-1": 314, "symmetry": "A (∥ b)", "relative_intensity": 17, "raman_active": true, "kinetic_energy": "O 90%"}, {"frequency_cm-1": 321, "symmetry": "B (⊥ b)", "relative_intensity": 11, "raman_active": true, "kinetic_energy": "O 85%"}, {"frequency_cm-1": 327, "symmetry": "A (∥ b)", "relative_intensity": 0, "raman_active": true, "kinetic_energy": "O 88%"}, {"frequency_cm-1": 335, "symmetry": "B (⊥ b)", "relative_intensity": 10, "raman_active": true, "kinetic_energy": "O 92%"}, {"frequency_cm-1": 337, "symmetry": "A (∥ b)", "relative_intensity": 0, "raman_active": true, "kinetic_energy": "O 89%"}, {"frequency_cm-1": 347, "symmetry": "B (⊥ b)", "relative_intensity": 5, "raman_active": true, "kinetic_energy": "O 90%"}, {"frequency_cm-1": 359, "symmetry": "A (∥ b)", "relative_intensity": 0, "raman_active": true, "kinetic_energy": "O 96%"}, {"frequency_cm-1": 363, "symmetry": "B (⊥ b)", "relative_intensity": 0, "raman_active": true, "kinetic_energy": "O 92%"}, {"frequency_cm-1": 504, "symmetry": "A (∥ b)", "relative_intensity": 6, "raman_active": true, "kinetic_energy": "O 92%"}, {"frequency_cm-1": 504, "symmetry": "B (⊥ b)", "relative_intensity": 7, "raman_active": true, "kinetic_energy": "O 82%"}, {"frequency_cm-1": 516, "symmetry": "B (⊥ b)", "relative_intensity": 5, "raman_active": true, "kinetic_energy": "O 88%"}, {"frequency_cm-1": 526, "symmetry": "A (∥ b)", "relative_intensity": 3, "raman_active": true, "kinetic_energy": "O 97%"}, {"frequency_cm-1": 595, "symmetry": "B (⊥ b)", "relative_intensity": 60, "raman_active": true, "kinetic_energy": "O 92%", "motion": "stretches I–O"}, {"frequency_cm-1": 641, "symmetry": "B (⊥ b)", "relative_intensity": 100, "raman_active": true, "kinetic_energy": "O 93%", "motion": "stretches I–O"}, {"frequency_cm-1": 652, "symmetry": "A (∥ b)", "relative_intensity": 13, "raman_active": true, "kinetic_energy": "O 95%", "motion": "stretches I–O"}, {"frequency_cm-1": 721, "symmetry": "A (∥ b)", "relative_intensity": 5, "raman_active": true, "kinetic_energy": "O 95%", "motion": "stretches I–O"}, {"frequency_cm-1": 743, "symmetry": "A (∥ b)", "relative_intensity": 0, "raman_active": true, "kinetic_energy": "O 89%", "motion": "stretches I–O"}, {"frequency_cm-1": 747, "symmetry": "B (⊥ b)", "relative_intensity": 99, "raman_active": true, "kinetic_energy": "O 88%", "motion": "stretches I–O"}, {"frequency_cm-1": 769, "symmetry": "A (∥ b)", "relative_intensity": 0, "raman_active": true, "kinetic_energy": "O 89%", "motion": "stretches I–O"}, {"frequency_cm-1": 776, "symmetry": "B (⊥ b)", "relative_intensity": 58, "raman_active": true, "kinetic_energy": "O 89%", "motion": "stretches I–O"}, {"frequency_cm-1": 788, "symmetry": "A (∥ b)", "relative_intensity": 10, "raman_active": true, "kinetic_energy": "O 89%", "motion": "stretches I–O"}, {"frequency_cm-1": 810, "symmetry": "B (⊥ b)", "relative_intensity": 3, "raman_active": true, "kinetic_energy": "O 90%", "motion": "stretches I–O"}, {"frequency_cm-1": 817, "symmetry": "B (⊥ b)", "relative_intensity": 2, "raman_active": true, "kinetic_energy": "O 90%", "motion": "stretches I–O"}, {"frequency_cm-1": 822, "symmetry": "A (∥ b)", "relative_intensity": 4, "raman_active": true, "kinetic_energy": "O 89%", "motion": "stretches I–O"}]}, "ground_state": {"method": "r²SCAN", "program": "dft", "energy_above_hull_meV_per_atom": 0, "magnetic_order": "none"}, "notes_on_the_results": {"notes": ["The second strongest line, at 747 cm⁻¹, is 99% as strong as the strongest, so a small error could make them change places.", "The Born charges, as means over directions and each element's atoms, are 1.35 for Rb, 2.23 for Au, 3.85 for I and −1.58 for O. A line's dipole needn't follow from the mean Born charges, since their principal values run from 0.43 to 3.47 for Au, from 2.21 to 5.64 for I and from −3.45 to −0.53 for O."]}, "run_times": {"this_property": ["r²SCAN DFPT Γ-point phonons, permittivity and Born charges with their ground state (18 atoms, 50 k-points, further k-points of its own for the field's response): 60 s on 16 vCPUs (AMD EPYC)."]}}